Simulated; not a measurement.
{"formula": "Li4FeH6", "space_group": "Im-3m", "property": "orbital make-up of the electronic states", "method": {"name": "r²SCAN, with Löwdin's projections of the states", "program": "our DFT code", "known_error": "In our tests on 61 crystals, our DFT code and VASP agreed within 0.05 eV on a centre and 1 point on a share nine times in ten, but another choice of orbitals often changes a share by 10 to 60% of itself, and typically moves a centre by 0.1 eV, or by 0.3 for an early metal's d and 0.7 for a metal's p."}, "notes": ["Our DFT code projects the states on free atoms' orbitals, made orthogonal by Löwdin's method, and our own script averages over energy, so counts and shares are approximate.", "A shell's centre is the mean energy of the middle 80% of its filled states, over all its element's atoms, and its marks are the means around their 10% and 90% points. Its count includes its share of the bonds, so a formally empty shell has one too.", "Energies are from the valence-band top, and states are counted down to −12 eV. A shell may have gaps between its marks, so its centre is a mean and needn't be a level. Weight in a distant band can pull a mark far out, and the centre too.", "The shares of the highest filled and the lowest empty state are means over any states that are degenerate with them. Those within 0.3 eV can differ, since a flatter band nearby can outweigh that state.", "The rest of the states lies in shells that aren't named, such as most elements' outer s, or in no orbital, as between the atoms. Most metals' empty p shells aren't projected on, so their neighbours' counts and shares take in part of that weight.", "The remaining notes are on the crystal's structure and ground state.", "The gap in r²SCAN is typically 20 to 30% too narrow, by our tests."], "caution": "The crystal's structure or ground state is in some doubt; see the notes after the results.", "structure": {"cell": {"a": 5.732}, "sites": [["Li", "8c", 0.25, 0.25, 0.25], ["Fe", "2a", 0, 0, 0], ["H", "12e", 0.2787, 0, 0]], "relaxed_in": "r²SCAN", "starting_structure": "a calculated one, made by putting other elements into a structure from the Materials Project or the Crystallography Open Database and relaxing it with the learned potential PET-OMat"}, "values": {"filled_shells": {"Fe 3d": {"electrons_per_atom": 7.3, "centre_eV": -0.6, "lower_mark_eV": -3.3, "upper_mark_eV": -0.1}, "H 1s": {"electrons_per_atom": 1.4, "centre_eV": -3.54, "lower_mark_eV": -6.0, "upper_mark_eV": -2.7}}, "shares_within_0.3_eV_of_the_valence_band_top_percent": {"Fe 3d": 93, "the rest": 7}, "shares_within_0.3_eV_of_the_conduction_band_bottom_percent": {"Fe 3d": 58, "H 1s": 22, "the rest": 20}, "shares_of_the_highest_filled_state_percent": {"Fe 3d": 95, "the rest": 5}, "shares_of_the_lowest_empty_state_percent": {"Fe 3d": 62, "H 1s": 20, "the rest": 17}}, "ground_state": {"method": "r²SCAN", "program": "our DFT code", "energy_above_hull_meV_per_atom": 11, "magnetic_order": "none"}, "notes_on_the_results": {"notes": ["The remaining notes are on the crystal's structure and ground state.", "The crystal lies 11 meV per atom above another structure of this formula, one built by analogy with a form of Li₄RuH₆, in space group R-3c."]}, "run_times": {"this_property": ["Our DFT code, r²SCAN single point with density of states (11 atoms, 6×6×6 k-mesh, 14×14×14 k-mesh for the density of states): 10 s on 4 vCPUs (Intel Xeon)."]}}